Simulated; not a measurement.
{"formula": "RbHgNpTe3", "space_group": "Cmcm", "property": "Mössbauer parameters", "of": {"nucleus": "237Np"}, "method": {"name": "r²SCAN+rVV10", "program": "dft", "known_error": "In our tests its isomer shifts missed 6 measured ones by 6 mm/s on average, of a range of 92."}, "notes": ["The parameters are for atoms at rest. They are calculated with harder PAW data than usual. Velocities are for the γ ray of 59.54 keV. The coupling is eQVzz, for the ground level's tabulated quadrupole moment Q of +3886 mb (Stone, IAEA, INDC(NDS)-0833, 2021).", "The isomer shift is against NpAl₂, from the density at the nucleus by a straight line that is fitted to the measured shifts of 6 sites. So few sites, of which only one is in a metal, make the known error itself unsure. The one of Np(VI) was missed by 16 mm/s when it was left out of the fit. We haven't compared this nucleus's calculated couplings with measured ones.", "Spin–orbit coupling is left out, which can move the gradients at and beside Hg, Np and Te. In our tests it moved some heavy elements' by next to nothing, and Bi's in Bi₂Se₃ by over half.", "The gradients are those of the magnetic state, whose order, uneven filling of the orbitals or slight distortion can give a site a gradient or an asymmetry that the structure's symmetry forbids.", "The remaining notes are on the crystal's structure and ground state.", "A partly filled 5f shell has several states in r²SCAN, and a calculation can end in one that is up to 0.1 eV per atom above the lowest, with another gap and another ranking of the magnetic orders.", "The ground state's moments on neptunium are the spins alone, without the orbital moments that spin–orbit coupling brings. The real moments on neptunium, and their order, may be quite different, or they may vanish.", "The ground state's two gaps alone don't show whether spin–orbit coupling has inverted the bands.", "With moments on an open 5f shell, the gap in r²SCAN+rVV10 was typically one to two thirds of HSE06's in our tests, both without spin–orbit coupling, which may narrow them.", "With spin–orbit coupling a gap in r²SCAN+rVV10 is usually too narrow, unless the bands are inverted, so it needn't be nearer the real one than the gap without.", "r²SCAN+rVV10 can choose the wrong magnetic order, or give one to a crystal that really has none."], "caution": "The crystal's structure or ground state is in some doubt; see the notes after the results.", "values": {"sites": {"Np": {"isomer_shift_mm_per_s": 26, "quadrupole_coupling_mm_per_s": null}}}, "structure": {"cell": {"a": 4.56, "b": 15.909, "c": 11.896}, "sites": [["Rb", "4c", 0, 0.2473, 0.25], ["Hg", "4c", 0, 0.5418, 0.25], ["Np", "4a", 0, 0, 0], ["Te", "4c", 0, 0.9274, 0.25], ["Te", "8f", 0, 0.3659, 0.5504]], "relaxed_in": "r²SCAN+rVV10", "starting_structure": "a calculated one from the Open Quantum Materials Database"}, "ground_state": {"method": "r²SCAN+rVV10", "program": "dft", "energy_above_hull_meV_per_atom": 0, "magnetic_order": "ferromagnetic", "kind_of_order_is_decided_in_this_method": false}, "notes_on_the_results": {"notes": ["At Np the calculation gives a quadrupole coupling eQVzz of +25.70 mm/s, from Vzz = +13.1 at 72° to its shortest bond (to Te) and η = 0.03, with Vzz in 10²¹ V/m².", "No quadrupole coupling is given as a value, since the f shell may be partly filled, and this calculation can't be relied on for which of its orbitals are filled.", "No hyperfine field is given, since at Np it usually comes mostly from the 5f electrons' orbital moment, which needs spin–orbit coupling.", "The remaining notes are on the crystal's structure and ground state.", "The crystal's relaxation began in space group P2_1/m with 12 atoms in the primitive cell, and ended within 0.03 Å of the higher symmetry of space group Cmcm.", "The magnetic order is undecided, since the lowest states are too close to rank with confidence.", "The gap depends on the order: in r²SCAN+rVV10 and on the same k-points, another state, with opposed spins and no net moment, has a gap that is 0.07 eV wider."]}, "run_times": {"this_property": ["r²SCAN+rVV10 single point with electric field gradients (12 atoms, 96 k-points, spin-polarised, 800 eV cutoff): 5.8 min on 16 vCPUs (Intel Xeon)."]}}